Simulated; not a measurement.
{"formula": "BaSc2O4", "space_group": "C2/c", "property": "quasiparticle band gap", "method": {"name": "G₀W₀ from r²SCAN, without phonons or spin–orbit coupling, but for the values that name the coupling", "program": "dft", "known_error": "In our tests on 25 oxides such as SnO₂, CaO and LaAlO₃, G₀W₀ from r²SCAN missed 12 measured band gaps by 0.4 eV on average, either way, and lay 0.3 above 13 edges of absorption."}, "notes": ["For the gap with spin–orbit coupling, each band edge is moved as the coupling moves it in r²SCAN.", "Excitons absorb light below this gap: by some tens of meV in a covalent semiconductor, by up to several tenths of an eV in an oxide, and by 1 to 4 eV where molecular ions or separate groups, such as NO₂⁻ or VO₄³⁻, hold them.", "The DFT code gives the quasiparticle levels, and our own scripts extrapolate them in plane waves and k-points and interpolate them onto a denser mesh of k-points.", "Coordinates of k are in the reciprocal axes of the conventional cell."], "caution": "Some of these results are doubtful; see the notes after them.", "values": {"band_gap_eV": 6.42, "gap_type": "direct, or nearly so", "valence_top_at": "Γ", "conduction_bottom_at": "Γ", "least_direct_gap_eV": 6.42, "numerical_error_eV": 0.09, "quasiparticle_weight_at_valence_top": 0.77, "quasiparticle_weight_at_conduction_bottom": 0.8, "gap_between_the_same_states_in_r²SCAN_eV": 4.48, "gap_between_the_same_states_with_bare_exchange_eV": 15.5, "band_gap_with_spin_orbit_eV": 6.41, "least_direct_gap_with_spin_orbit_eV": 6.41}, "structure": {"cell": {"a": 9.842, "b": 5.805, "c": 20.553, "beta": 90.11}, "sites": [["Ba", "4e", 0, 0.3856, 0.25], ["Ba", "8f", 0.1654, 0.1144, 0.6378], ["Sc", "8f", 0.0023, 0.3793, 0.4301], ["Sc", "8f", 0.1637, 0.1239, 0.9468], ["Sc", "8f", 0.1684, 0.1154, 0.8048], ["O", "4a", 0, 0, 0], ["O", "4e", 0, 0.9187, 0.25], ["O", "8f", 0.0678, 0.3436, 0.8764], ["O", "8f", 0.1071, 0.138, 0.3804], ["O", "8f", 0.1526, 0.4477, 0.9969], ["O", "8f", 0.1699, 0.3463, 0.1242], ["O", "8f", 0.2366, 0.3744, 0.7488]], "relaxed_in": "r²SCAN", "starting_structure": "a measured one from the Crystallography Open Database"}, "ground_state": {"method": "r²SCAN", "program": "dft", "energy_above_hull_meV_per_atom": 0, "band_gap_eV": 4.43, "magnetic_order": "none"}, "notes_on_the_results": {"notes": ["Other k-points, in another valley or along a flat band, lie so near an edge in energy that whether the gap is direct is too close to tell. Taken at face value, the valence band is 0.03 eV lower at the zone-boundary point k = (0.5, 0.5, −0.5) than at Γ, and the conduction band is 0.01 eV higher at a point near k = (0, 0.25, 0) than at Γ.", "In r²SCAN the conduction-band bottom is at a point near k = (0, 0.31, 0), where G₀W₀'s band is too near its own bottom to tell which is lower.", "On 12 k-points, with the screening and the empty bands cut off at 100 eV, G₀W₀'s gap is an unconverged 6.04 eV. Extrapolating the mesh, from 4 and 12 points, changes that by +0.02 eV. Extrapolating the basis, by runs with harder PAW files and cutoffs of up to 260 eV on a coarser mesh, and by a remainder that is fitted to higher cutoffs in small cells, changes it by +0.36 eV. The numerical error is about ±0.09 eV, mostly from the basis.", "Spin–orbit coupling changes r²SCAN's gap by under 0.02 eV.", "The remaining notes are on the crystal's structure and ground state.", "Learned potentials relaxed some other structures of this formula and put them higher, and DFT didn't calculate them, so one may still be lower."]}, "run_times": {"this_property": ["G₀W₀@r²SCAN quasiparticle energies with their ground state, 2 runs (42 atoms): 77 s (4 k-points, 1,501 bands, 100 eV screening cutoff) and 93 s (1 k-point, 2,994 bands, 165 eV screening cutoff) on 16 vCPUs (Intel Xeon).", "G₀W₀@r²SCAN quasiparticle energies with their ground state, 2 runs (42 atoms): 77 s (12 k-points, 1,501 bands, 100 eV screening cutoff) and 1.7 min (1 k-point, 5,757 bands, 260 eV screening cutoff) on 60 vCPUs (Intel Xeon).", "G₀W₀@r²SCAN quasiparticle energies with their ground state, 2 runs (42 atoms, 1 k-point): 28 s (1,501 bands, 100 eV screening cutoff) and 42 s (1,602 bands, 105 eV screening cutoff) on 4 vCPUs (AMD EPYC).", "r²SCAN single point with band energies, 2 runs (42 atoms, 16 k-points): 4 s (bands at 2 k-points) and 6 s (bands at 3 k-points) on 16 vCPUs (AMD EPYC).", "r²SCAN+SOC single point with band energies (42 atoms, 16 k-points, with a search for the band edges over many further k-points): 45 s on 16 vCPUs (Intel Xeon).", "Together these used 4.1 vCPU-hours."]}}